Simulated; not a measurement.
{"formula": "C19H15N3O", "space_group": "P-1", "property": "orbital make-up of the electronic states", "method": {"name": "r²SCAN+rVV10, with Löwdin's projections of the states", "program": "our DFT code", "known_error": "In our tests on 61 crystals, our DFT code and VASP agreed within 0.05 eV on a centre and 1 point on a share nine times in ten, but another choice of orbitals often changes a share by 10 to 60% of itself, and typically moves a centre by 0.1 eV, or by 0.3 for an early metal's d and 0.7 for a metal's p."}, "notes": ["Our DFT code projects the states on free atoms' orbitals, made orthogonal by Löwdin's method, and our own script averages over energy, so counts and shares are approximate.", "A shell's centre is the mean energy of the middle 80% of its filled states, over all its element's atoms, and its marks are the means around their 10% and 90% points. Its count includes its share of the bonds, so a formally empty shell has one too.", "What a shell has below the lowest energy that is counted, as in the 2s bands of N, O and F, is left out, so its count can be short.", "Energies are from the valence-band top, and states are counted down to −12 eV. A shell may have gaps between its marks, so its centre is a mean and needn't be a level. Weight in a distant band can pull a mark far out, and the centre too.", "The shares of the highest filled and the lowest empty state are means over any states that are degenerate with them. Those within 0.3 eV can differ, since a flatter band nearby can outweigh that state.", "The rest of the states lies in shells that aren't named, such as most elements' outer s, or in no orbital, as between the atoms.", "The remaining notes are on the crystal's structure and ground state.", "In a crystal of molecules, the gap in r²SCAN+rVV10 was typically 35 to 45% narrower than by G₀W₀ in our tests."], "structure": {"cell": {"a": 7.24, "b": 7.704, "c": 12.844, "alpha": 81.6, "beta": 86.58, "gamma": 83.24}, "sites": [["C", "2i", 0.0623, 0.3084, 0.2834], ["C", "2i", 0.1549, 0.0687, 0.1708], ["C", "2i", 0.1894, 0.3257, 0.027], ["C", "2i", 0.2019, 0.1438, 0.0593], ["C", "2i", 0.2074, 0.168, 0.262], ["C", "2i", 0.2315, 0.1842, 0.5989], ["C", "2i", 0.2159, 0.7658, 0.131], ["C", "2i", 0.2389, 0.3923, 0.9242], ["C", "2i", 0.2318, 0.0136, 0.3504], ["C", "2i", 0.247, 0.0174, 0.4573], ["C", "2i", 0.258, 0.0265, 0.987], ["C", "2i", 0.2591, 0.8567, 0.3063], ["C", "2i", 0.2983, 0.2767, 0.8523], ["C", "2i", 0.2782, 0.829, 0.0174], ["C", "2i", 0.2831, 0.856, 0.5224], ["C", "2i", 0.3051, 0.0962, 0.8834], ["C", "2i", 0.2952, 0.6954, 0.3705], ["C", "2i", 0.3056, 0.7, 0.478], ["C", "2i", 0.3851, 0.2443, 0.2395], ["H", "2i", 0.0026, 0.0634, 0.1828], ["H", "2i", 0.0674, 0.7465, 0.1369], ["H", "2i", 0.1276, 0.1069, 0.6429], ["H", "2i", 0.1417, 0.4165, 0.0827], ["H", "2i", 0.1976, 0.322, 0.6091], ["H", "2i", 0.1988, 0.7707, 0.9642], ["H", "2i", 0.2338, 0.5329, 0.8991], ["H", "2i", 0.2938, 0.85, 0.6064], ["H", "2i", 0.2952, 0.6398, 0.1589], ["H", "2i", 0.3384, 0.3293, 0.7723], ["H", "2i", 0.3135, 0.5714, 0.3391], ["H", "2i", 0.332, 0.5767, 0.5302], ["H", "2i", 0.3516, 0.0056, 0.8276], ["H", "2i", 0.3707, 0.135, 0.6263], ["H", "2i", 0.424, 0.7796, 0.0034], ["O", "2i", 0.2245, 0.1779, 0.4888], ["N", "2i", 0.052, 0.5797, 0.7014], ["N", "2i", 0.2521, 0.893, 0.1979], ["N", "2i", 0.4725, 0.7006, 0.7744]], "relaxed_in": "r²SCAN+rVV10", "starting_structure": "a measured one from the Crystallography Open Database"}, "values": {"filled_shells": {"C 2p": {"electrons_per_atom": 2.7, "centre_eV": -5.44, "lower_mark_eV": -9.8, "upper_mark_eV": -1.8}, "H 1s": {"electrons_per_atom": 0.7, "centre_eV": -5.86, "lower_mark_eV": -9.8, "upper_mark_eV": -3.0}, "O 2p": {"electrons_per_atom": 4.1, "centre_eV": -4.9, "lower_mark_eV": -8.4, "upper_mark_eV": -1.3}, "N 2p": {"electrons_per_atom": 3.4, "centre_eV": -4.44, "lower_mark_eV": -7.5, "upper_mark_eV": -1.9}}, "shares_within_0.3_eV_of_the_valence_band_top_percent": {"C 2p": 55, "N 2p": 33, "H 1s": 7, "O 2p": 2, "the rest": 3}, "shares_within_0.3_eV_of_the_conduction_band_bottom_percent": {"C 2p": 77, "N 2p": 9, "H 1s": 4, "the rest": 9}, "shares_of_the_highest_filled_state_percent": {"C 2p": 54, "N 2p": 35, "H 1s": 7, "O 2p": 1, "the rest": 3}, "shares_of_the_lowest_empty_state_percent": {"C 2p": 73, "N 2p": 12, "H 1s": 5, "the rest": 10}}, "ground_state": {"method": "r²SCAN+rVV10", "program": "our DFT code", "energy_above_hull_meV_per_atom": 254, "magnetic_order": "none"}, "notes_on_the_results": {"notes": ["The remaining notes are on the crystal's structure and ground state.", "Its volume ends 8% smaller than in the measured structure from which it began. The calculation leaves out thermal and zero-point expansion."]}, "run_times": {"this_property": ["Our DFT code, r²SCAN+rVV10 single point with density of states (76 atoms, 48 k-points, 320-point k-mesh for the density of states): 8.9 min on 16 vCPUs (Intel Xeon)."]}}